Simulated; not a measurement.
{"formula": "HgIn4SnS8", "space_group": "R3m", "property": "Mössbauer parameters", "of": {"nucleus": "119Sn"}, "method": {"name": "r²SCAN", "program": "dft", "known_error": "In our tests its isomer shifts missed 27 measured ones by 0.12 mm/s on average, and its splittings were typically a quarter off, and too large for tin(II)."}, "notes": ["The parameters are for atoms at rest. Velocities are for the γ ray of 23.87 keV. The splitting has the sign of eQVzz, for the excited level's tabulated quadrupole moment Q of −132 mb (Stone, IAEA, INDC(NDS)-0833, 2021).", "The isomer shift is against CaSnO₃ or SnO₂, from the density at the nucleus by a straight line that is fitted to the measured shifts of 27 sites. How well it ranks similar crystals hasn't been tested.", "Spin–orbit coupling is left out, which can move the gradients at and beside Hg, In and Sn. In our tests it moved some heavy elements' by next to nothing, and Bi's in Bi₂Se₃ by over half."], "structure": {"cell": {"a": 7.857, "c": 19.027}, "sites": [["Hg", "3a", 0, 0, 0], ["In", "3a", 0, 0, 0.239], ["In", "9b", 0.1696, 0.8304, 0.4527], ["Sn", "3a", 0, 0, 0.6213], ["S", "3a", 0, 0, 0.3762], ["S", "3a", 0, 0, 0.8619], ["S", "9b", 0.1567, 0.8433, 0.7109], ["S", "9b", 0.1728, 0.8272, 0.194]], "relaxed_in": "r²SCAN", "starting_structure": "a calculated one from the Alexandria database"}, "values": {"sites": {"Sn": {"isomer_shift_mm_per_s": 3.79, "quadrupole_splitting_mm_per_s": 0.25, "Vzz_1e21_V_per_m2": -3.05, "asymmetry": 0, "Vzz_axis": "along c"}}}, "ground_state": {"method": "r²SCAN", "program": "dft", "energy_above_hull_meV_per_atom": 73, "magnetic_order": "none"}, "notes_on_the_results": {"notes": ["By Löwdin's projections, Sn's valence shell holds 1.82 s and 1.65 p electrons, of which the p orbital along the axis of Vzz holds 0.56 electrons, and the two across it 0.54 each on average. These counts move charge from anions to cations, so they compare only between sites with like neighbours, and to about 0.03 electron. In our tests an imbalance of under 0.2 electron followed the gradient poorly. In a few test crystals an s electron was worth about +3.6 mm/s of shift, and a p electron −0.4."]}, "run_times": {"this_property": ["r²SCAN single point with electric field gradients, 2 runs (14 atoms): 13 s (7×7×7 k-mesh) and 23 s (8×8×8 k-mesh) on 16 vCPUs (Intel Xeon).", "r²SCAN single point (14 atoms, 7×7×7 k-mesh): 21 s on 16 vCPUs (Intel Xeon).", "Together these used 15 vCPU-minutes."]}}